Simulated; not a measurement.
{"subject": "A step of wet etching: the Si–O bond of SiF₃–OB(OH)₃⁻, attacked in water by water, with 3 further water molecules", "context": "The cluster is a free molecule that stands for one site of borosilicate glass, with no lattice to hold it. The etchant is met in rinses and every aqueous bath. Clusters and etchants are crossed systematically, so this needn't be a workable etch, and one step's rate isn't a film's etch rate.", "cluster_smiles": "O[B-](O)(O)[O:2][Si:1](F)(F)F", "etchant_smiles": "[OH2:3]", "numbered_atoms": "1 is the centre, 2 leaves it, and 3 or an atom like it attacks. Protons on N, O, S and halogens are free to move, so the names are of the starting forms.", "total_charge": -1, "method": {"search": "A learned potential (OrbMol-v2), with a correction for the solvent that we fitted to DFT, searched at random for the complexes, intermediates and saddles, with protons passing directly or by way of the other molecules. It kept only paths on which the named etchant breaks the named bond, though a water may bind the centre too, and which leave the cluster's other bonds whole. So an attack by another of the molecules, on another bond or on a capping group may be faster. Most of that search ran on a quicker network that we taught to copy the potential, which then refined the lowest. All structures are closed shells, so no path by way of radicals, or of the solid's own electrons and holes, was searched.", "structures_and_vibrations": "B3LYP-D4 in PySCF, in a C-PCM continuum of water with SMD's radii (but at least 2 Å for metals), then converged the lowest candidates, followed each saddle downhill to both its ends by relaxations in short steps, and gave the vibrations, by differences of its forces. Its basis is def2-SVP on H to F, and def2-TZVP on heavier atoms without the main groups' f functions, with diffuse functions on N, chalcogens and halogens. Every structure, vibration and energy here is from DFT or beyond. ", "energies": "Final energies are single points by PySCF, in the def2-TZVPD basis with density fitting, in SMD's continuum of water at 25 °C, with SMD18's radii for Br and I and at least 2 Å for each metal. Elements past Kr have def2's scalar-relativistic core potentials, and there is no other relativity, no spin–orbit coupling and no counterpoise correction. The second continuum is C-PCM, with 1.2 times the van der Waals radii (1.32 Å for H, and at least 2.4 Å for metals) and no surface tensions. The values in a vacuum are on the same structures. There most ions with two or more negative charges don't bind their last electrons, which only the basis holds in. CCSD(T) is a composite estimate of its basis limit in a vacuum, with ωB97M-V's solvation energy added: Hartree–Fock in quadruple zeta, MP2's correlation extrapolated from triple and quadruple zeta (both by PySCF), and Psi4's DLPNO-CCSD(T) less its local MP2 in triple zeta, with its normal cut-offs, but for a tight one on pairs and looser ones on triples. The bases are jun-cc-pV(n+d)Z for H, B to F and Al to Cl, cc-pwCVnZ for the d block, and aug-cc-pwCVnZ less its highest diffuse shell for the heavier p block, with core potentials from Cu on. The d block's outer cores and the heavier p block's d shells are correlated, and other cores are frozen. On 14 small reactions of ours, the local approximation was 0.014 eV (0.6% of their mean size) from canonical CCSD(T) on average, and at most 0.04 eV (3%), and bound every complex a little too weakly.", "charges_and_bond_orders": "Charges, Wiberg's bond orders (both in intrinsic atomic orbitals) and frontier levels are ωB97M-V's in SMD. Atoms are numbered by their lines in that point's own structure, and angles are in degrees.", "free_energies": "A free energy adds to each method's energy the zero-point and thermal terms of a rigid rotor and harmonic oscillator, with Grimme's free-rotor entropy for soft modes, at 1 mol/L. Each state is the lowest arrangement that was found for it, with no symmetry number or entropy of conformers, so values are for one bond. Changes of conformer and of hydrogen bonds, the moves of protons away from an intermediate's centre or within the reactants' and products' complexes, and a metal's uptake of water are all taken to be fast.", "barriers_and_rates": "The barrier is the largest rise in free energy along the path, from the separate reactants, their complex, or any intermediate that is reached before that rise's top. B3LYP-D4, with estimated thermal terms, judges which minima off the path are so reached. But where such a minimum seemed deep enough to raise the barrier, and its way in lay within about 30 kJ/mol of that top, ωB97M-V at 25 °C settles it for all methods. Every method's barrier is along the path that is lowest by ωB97M-V, which needn't be its own lowest. Rates are Eyring's, with no tunnelling or recrossing. The continuum is that of pure water at 25 °C at every temperature, which is a rough stand-in for a hot or concentrated bath, and its own entropy is counted in the energy. Bringing molecules together costs a gas's entropy here, so a barrier from the separate reactants probably grows too fast with temperature, by roughly 15 kJ/mol in 100 K, and these rates give no reliable activation energy."}, "known_errors": "These calculations missed their check against measurements, in every method. On 31 measured rates of molecules in water, ωB97M-V's barriers are 13 kJ/mol (17%) off on average, which is over a hundredfold in rate. It orders 49 of 53 clearly different pairs of molecules' rates rightly, but its differences are about as far off as the measured ones are large. Against 19 etch rates of Si, Ge and their compounds, each taken as one site's barrier, it's 27 kJ/mol (30%) off, and orders only 16 of 21 clear pairs rightly, so it doesn't predict selectivities. Its 22 activation energies are 30 kJ/mol (51%) too low on average. No molecule tested an oxidation, fluoride's attack on Si, or any bond of Si or Ge but Si–O, and nothing tested HfO₂, ZrO₂, a low-k film or any III–V compound but AlN. For Si–O bonds, ωB97M-V's barriers are 13 kJ/mol (19%) too high on average for four methylsiloxanes with H₃O⁺ and OH⁻, but 30 (30%) too low against six etch rates of silica. In our own tests, three new searches in place of the one, with an earlier and less thorough way of following them up, moved 102 barriers by 4 kJ/mol (6%) on average, 13 of them by over 10, and by at most 26. Converging and vibrating the structures again in a triple-zeta basis on every atom moved 21 smaller cases' barriers by 1.2 kJ/mol (1.4%) on average, and by at most 4. The forces leave out the grid's response. Adding it, on a finer grid, moved 34 structures' free energies by 0.3 kJ/mol on average (0.4% of a typical barrier), and by at most 3.", "separate_reactants": {"about": "The zero of every level is the cluster alone at 1 mol/L, and the etchant together with its waters at 13.8 mol/L, which is pure water's 55.3 shared among such clusters, each in the continuum.", "cluster": {"centre": "Si6", "centre's_charge": 2.11, "centre's_neighbours": [{"atoms": "Si6–O5", "group": "O(B), which leaves", "length_ang": 1.568, "bond_order": 0.88, "charge": -0.95, "hydrogen_bonds_accepted": 0}, {"atoms": "Si6–F7", "group": "F", "length_ang": 1.597, "bond_order": 0.64, "charge": -0.58, "hydrogen_bonds_accepted": 0, "angle_from_the_leaving_atom": 115}, {"atoms": "Si6–F8", "group": "F", "length_ang": 1.597, "bond_order": 0.64, "charge": -0.58, "hydrogen_bonds_accepted": 0, "angle_from_the_leaving_atom": 116}, {"atoms": "Si6–F9", "group": "F", "length_ang": 1.597, "bond_order": 0.64, "charge": -0.58, "hydrogen_bonds_accepted": 0, "angle_from_the_leaving_atom": 110}], "highest_filled_eV": -10.279, "lowest_empty_eV": 0.675}, "etchant_with_its_waters": {"molecules": "4 H₂O", "highest_filled_eV": -11.552}}, "mechanism": "associative: the centre takes a new group, and the bond breaks afterwards", "lowest_path_found": [{"point": "the reactants' complex", "molecules": "BSiH₃O₄F₃⁻ + 4 H₂O", "free_energy_at_25_C_kJ_per_mol": {"ωB97M-V": 10.7, "PBE0-D3(BJ)": 9.4, "r²SCAN-D4": 3.9, "LC-ωPBE-D3(BJ)": 12.4, "ωB97M-V in C-PCM": 5.4}, "energy_without_thermal_terms_by_ωB97M-V_kJ_per_mol": -39.0, "centre": "Si6", "centre's_charge": 2.1, "centre's_neighbours": [{"atoms": "Si6–O5", "group": "O(B), which leaves", "length_ang": 1.556, "bond_order": 0.9, "charge": -0.92, "hydrogen_bonds_accepted": 0}, {"atoms": "Si6–F7", "group": "F", "length_ang": 1.597, "bond_order": 0.64, "charge": -0.58, "hydrogen_bonds_accepted": 0, "angle_from_the_leaving_atom": 112}, {"atoms": "Si6–F8", "group": "F", "length_ang": 1.597, "bond_order": 0.64, "charge": -0.58, "hydrogen_bonds_accepted": 0, "angle_from_the_leaving_atom": 113}, {"atoms": "Si6–F9", "group": "F", "length_ang": 1.594, "bond_order": 0.64, "charge": -0.57, "hydrogen_bonds_accepted": 0, "angle_from_the_leaving_atom": 116}]}, {"point": "saddle 1", "what": "Between the two ends of its descents, Si6–O11 forms.", "unstable_mode_per_cm": "101i", "that_mode_mostly_changes": ["Si6–O11"], "free_energy_at_25_C_kJ_per_mol": {"ωB97M-V": 26.4, "PBE0-D3(BJ)": 27.7, "r²SCAN-D4": 19.6, "LC-ωPBE-D3(BJ)": 30.7, "ωB97M-V in C-PCM": 19.9}, "energy_without_thermal_terms_by_ωB97M-V_kJ_per_mol": -33.8, "centre": "Si6", "centre's_charge": 2.06, "centre's_neighbours": [{"atoms": "Si6–O5", "group": "O(B), which leaves", "length_ang": 1.569, "bond_order": 0.87, "charge": -0.91, "hydrogen_bonds_accepted": 0}, {"atoms": "Si6–F7", "group": "F", "length_ang": 1.606, "bond_order": 0.62, "charge": -0.57, "hydrogen_bonds_accepted": 0, "angle_from_the_leaving_atom": 119}, {"atoms": "Si6–F8", "group": "F", "length_ang": 1.603, "bond_order": 0.63, "charge": -0.58, "hydrogen_bonds_accepted": 0, "angle_from_the_leaving_atom": 120}, {"atoms": "Si6–F9", "group": "F", "length_ang": 1.625, "bond_order": 0.6, "charge": -0.6, "hydrogen_bonds_accepted": 0, "angle_from_the_leaving_atom": 104}, {"atoms": "Si6–O11", "group": "OH₂", "length_ang": 2.472, "bond_order": 0.16, "charge": -0.79, "hydrogen_bonds_accepted": 0, "angle_from_the_leaving_atom": 85}]}, {"point": "intermediate 1", "what": "an adduct", "molecules": "BSiH₅O₅F₃⁻ + 3 H₂O", "free_energy_at_25_C_kJ_per_mol": {"ωB97M-V": 20.7, "PBE0-D3(BJ)": 19.3, "r²SCAN-D4": 11.8, "LC-ωPBE-D3(BJ)": 19.9, "ωB97M-V in C-PCM": 13.5}, "energy_without_thermal_terms_by_ωB97M-V_kJ_per_mol": -40.0, "centre": "Si6", "centre's_charge": 2.02, "centre's_neighbours": [{"atoms": "Si6–O5", "group": "O(B), which leaves", "length_ang": 1.599, "bond_order": 0.78, "charge": -0.91, "hydrogen_bonds_accepted": 0}, {"atoms": "Si6–F7", "group": "F", "length_ang": 1.695, "bond_order": 0.52, "charge": -0.62, "hydrogen_bonds_accepted": 1, "angle_from_the_leaving_atom": 96}, {"atoms": "Si6–F8", "group": "F", "length_ang": 1.63, "bond_order": 0.6, "charge": -0.6, "hydrogen_bonds_accepted": 0, "angle_from_the_leaving_atom": 117}, {"atoms": "Si6–F9", "group": "F", "length_ang": 1.632, "bond_order": 0.59, "charge": -0.6, "hydrogen_bonds_accepted": 0, "angle_from_the_leaving_atom": 122}, {"atoms": "Si6–O10", "group": "OH₂", "length_ang": 1.896, "bond_order": 0.41, "charge": -0.72, "hydrogen_bonds_accepted": 0, "angle_from_the_leaving_atom": 95}]}, {"point": "saddle 2", "what": "Between the two ends of its descents, H19 moves from O11 to O1.", "unstable_mode_per_cm": "666i", "that_mode_mostly_changes": ["O11–H19", "O1–H19"], "free_energy_at_25_C_kJ_per_mol": {"ωB97M-V": 19.0, "PBE0-D3(BJ)": 12.5, "r²SCAN-D4": 6.4, "LC-ωPBE-D3(BJ)": 14.5, "ωB97M-V in C-PCM": 12.2}, "energy_without_thermal_terms_by_ωB97M-V_kJ_per_mol": -30.3, "note": "By ωB97M-V, with the thermal terms, it lies under a neighbouring minimum, and so is no barrier from that side.", "centre": "Si6", "centre's_charge": 2.01, "centre's_neighbours": [{"atoms": "Si6–O5", "group": "O(B), which leaves", "length_ang": 1.629, "bond_order": 0.75, "charge": -0.92, "hydrogen_bonds_accepted": 0}, {"atoms": "Si6–F7", "group": "F", "length_ang": 1.648, "bond_order": 0.58, "charge": -0.61, "hydrogen_bonds_accepted": 0, "angle_from_the_leaving_atom": 123}, {"atoms": "Si6–F8", "group": "F", "length_ang": 1.644, "bond_order": 0.58, "charge": -0.61, "hydrogen_bonds_accepted": 0, "angle_from_the_leaving_atom": 118}, {"atoms": "Si6–F9", "group": "F", "length_ang": 1.697, "bond_order": 0.52, "charge": -0.65, "hydrogen_bonds_accepted": 0, "angle_from_the_leaving_atom": 93}, {"atoms": "Si6–O11", "group": "OH", "length_ang": 1.813, "bond_order": 0.49, "charge": -0.82, "hydrogen_bonds_accepted": 1, "angle_from_the_leaving_atom": 94}], "other_changing_bonds": [{"atoms": "O1–H19", "length_ang": 1.197, "bond_order": 0.41}, {"atoms": "O11–H19", "length_ang": 1.211, "bond_order": 0.41}]}, {"point": "intermediate 2", "what": "an adduct", "molecules": "BSiH₅O₅F₃⁻ + 3 H₂O", "free_energy_at_25_C_kJ_per_mol": {"ωB97M-V": -3.0, "PBE0-D3(BJ)": -1.2, "r²SCAN-D4": -9.8, "LC-ωPBE-D3(BJ)": -2.3, "ωB97M-V in C-PCM": -6.3}, "energy_without_thermal_terms_by_ωB97M-V_kJ_per_mol": -66.4, "centre": "Si6", "centre's_charge": 1.99, "centre's_neighbours": [{"atoms": "Si6–O5", "group": "O(B), which leaves", "length_ang": 1.646, "bond_order": 0.7, "charge": -0.89, "hydrogen_bonds_accepted": 1}, {"atoms": "Si6–F7", "group": "F", "length_ang": 1.722, "bond_order": 0.47, "charge": -0.63, "hydrogen_bonds_accepted": 1, "angle_from_the_leaving_atom": 94}, {"atoms": "Si6–F8", "group": "F", "length_ang": 1.647, "bond_order": 0.59, "charge": -0.6, "hydrogen_bonds_accepted": 0, "angle_from_the_leaving_atom": 118}, {"atoms": "Si6–F9", "group": "F", "length_ang": 1.709, "bond_order": 0.5, "charge": -0.65, "hydrogen_bonds_accepted": 0, "angle_from_the_leaving_atom": 92}, {"atoms": "Si6–O12", "group": "OH", "length_ang": 1.684, "bond_order": 0.67, "charge": -0.89, "hydrogen_bonds_accepted": 1, "angle_from_the_leaving_atom": 121}]}, {"point": "saddle 3", "what": "Between the two ends of its descents, H20 moves from O11 to O5.", "unstable_mode_per_cm": "651i", "that_mode_mostly_changes": ["O5–H20", "O11–H20"], "free_energy_at_25_C_kJ_per_mol": {"ωB97M-V": 20.4, "PBE0-D3(BJ)": 15.9, "r²SCAN-D4": 5.9, "LC-ωPBE-D3(BJ)": 17.0, "ωB97M-V in C-PCM": 17.6}, "energy_without_thermal_terms_by_ωB97M-V_kJ_per_mol": -35.8, "centre": "Si6", "centre's_charge": 2.0, "centre's_neighbours": [{"atoms": "Si6–O5", "group": "O(B), which leaves", "length_ang": 1.681, "bond_order": 0.63, "charge": -0.83, "hydrogen_bonds_accepted": 1}, {"atoms": "Si6–F7", "group": "F", "length_ang": 1.71, "bond_order": 0.5, "charge": -0.66, "hydrogen_bonds_accepted": 0, "angle_from_the_leaving_atom": 90}, {"atoms": "Si6–F8", "group": "F", "length_ang": 1.646, "bond_order": 0.59, "charge": -0.61, "hydrogen_bonds_accepted": 0, "angle_from_the_leaving_atom": 116}, {"atoms": "Si6–F9", "group": "F", "length_ang": 1.707, "bond_order": 0.49, "charge": -0.63, "hydrogen_bonds_accepted": 1, "angle_from_the_leaving_atom": 93}, {"atoms": "Si6–O10", "group": "OH", "length_ang": 1.666, "bond_order": 0.72, "charge": -0.92, "hydrogen_bonds_accepted": 0, "angle_from_the_leaving_atom": 123}], "other_changing_bonds": [{"atoms": "O5–H20", "length_ang": 1.234, "bond_order": 0.38}, {"atoms": "O11–H20", "length_ang": 1.191, "bond_order": 0.44}]}, {"point": "intermediate 3", "what": "an adduct", "molecules": "BSiH₅O₅F₃⁻ + 3 H₂O", "free_energy_at_25_C_kJ_per_mol": {"ωB97M-V": 6.5, "PBE0-D3(BJ)": 5.4, "r²SCAN-D4": -0.6, "LC-ωPBE-D3(BJ)": 5.9, "ωB97M-V in C-PCM": -2.1}, "energy_without_thermal_terms_by_ωB97M-V_kJ_per_mol": -55.8, "centre": "Si6", "centre's_charge": 2.02, "centre's_neighbours": [{"atoms": "Si6–O5", "group": "OH(B), which leaves", "length_ang": 1.852, "bond_order": 0.45, "charge": -0.75, "hydrogen_bonds_accepted": 0}, {"atoms": "Si6–F7", "group": "F", "length_ang": 1.635, "bond_order": 0.59, "charge": -0.6, "hydrogen_bonds_accepted": 0, "angle_from_the_leaving_atom": 89}, {"atoms": "Si6–F8", "group": "F", "length_ang": 1.682, "bond_order": 0.53, "charge": -0.64, "hydrogen_bonds_accepted": 0, "angle_from_the_leaving_atom": 176}, {"atoms": "Si6–F9", "group": "F", "length_ang": 1.636, "bond_order": 0.59, "charge": -0.6, "hydrogen_bonds_accepted": 0, "angle_from_the_leaving_atom": 86}, {"atoms": "Si6–O10", "group": "OH", "length_ang": 1.637, "bond_order": 0.77, "charge": -0.94, "hydrogen_bonds_accepted": 0, "angle_from_the_leaving_atom": 92}]}, {"point": "held point 1", "what": "No lower saddle was found for this part, in which Si6–O5 breaks. In its place this is the structure relaxed with O5–Si6 held apart, from which DFT falls to the bonded side when it's let go.", "force_left_on_that_bond_eV_per_ang": 0.06, "free_energy_at_25_C_kJ_per_mol": {"ωB97M-V": 24.8, "PBE0-D3(BJ)": 20.2, "r²SCAN-D4": 14.4, "LC-ωPBE-D3(BJ)": 24.1, "ωB97M-V in C-PCM": 20.4}, "energy_without_thermal_terms_by_ωB97M-V_kJ_per_mol": -15.3, "centre": "Si6", "centre's_charge": 2.1, "centre's_neighbours": [{"atoms": "Si6–O5", "group": "OH(B), which leaves", "length_ang": 3.368, "bond_order": 0, "charge": -0.78, "hydrogen_bonds_accepted": 1}, {"atoms": "Si6–F7", "group": "F", "length_ang": 1.595, "bond_order": 0.64, "charge": -0.58, "hydrogen_bonds_accepted": 0, "angle_from_the_leaving_atom": 175}, {"atoms": "Si6–F8", "group": "F", "length_ang": 1.595, "bond_order": 0.64, "charge": -0.57, "hydrogen_bonds_accepted": 0, "angle_from_the_leaving_atom": 76}, {"atoms": "Si6–F9", "group": "F", "length_ang": 1.594, "bond_order": 0.64, "charge": -0.58, "hydrogen_bonds_accepted": 0, "angle_from_the_leaving_atom": 71}, {"atoms": "Si6–O10", "group": "OH", "length_ang": 1.573, "bond_order": 0.91, "charge": -0.96, "hydrogen_bonds_accepted": 0, "angle_from_the_leaving_atom": 74}], "other_imaginary_modes_counted_as_real_per_cm": ["5i"]}, {"point": "the products' complex", "molecules": "SiH₂O₂F₃⁻ + BH₅O₄ + 2 H₂O", "free_energy_at_25_C_kJ_per_mol": {"ωB97M-V": -1.2, "PBE0-D3(BJ)": -0.1, "r²SCAN-D4": -7.8, "LC-ωPBE-D3(BJ)": 0.6, "ωB97M-V in C-PCM": -4.8}, "energy_without_thermal_terms_by_ωB97M-V_kJ_per_mol": -64.5, "centre": "Si6", "centre's_charge": 1.99, "centre's_neighbours": [{"atoms": "Si6–O5", "group": "OH(B), which leaves", "length_ang": 3.608, "bond_order": 0, "charge": -0.78, "hydrogen_bonds_accepted": 1}, {"atoms": "Si6–F7", "group": "F", "length_ang": 1.706, "bond_order": 0.51, "charge": -0.65, "hydrogen_bonds_accepted": 0}, {"atoms": "Si6–F8", "group": "F", "length_ang": 1.641, "bond_order": 0.59, "charge": -0.6, "hydrogen_bonds_accepted": 0}, {"atoms": "Si6–F9", "group": "F", "length_ang": 1.713, "bond_order": 0.48, "charge": -0.63, "hydrogen_bonds_accepted": 1}, {"atoms": "Si6–O10", "group": "OH", "length_ang": 1.668, "bond_order": 0.69, "charge": -0.89, "hydrogen_bonds_accepted": 1}, {"atoms": "Si6–O13", "group": "OH", "length_ang": 1.678, "bond_order": 0.68, "charge": -0.9, "hydrogen_bonds_accepted": 1}]}], "barrier": {"at_25_C_kJ_per_mol": {"ωB97M-V": 27.8, "PBE0-D3(BJ)": 27.7, "r²SCAN-D4": 24.1, "LC-ωPBE-D3(BJ)": 30.7, "ωB97M-V in C-PCM": 26.8}, "range_over_the_methods_kJ_per_mol": 6.6, "that_range_as_percent_of_ωB97M-V's_barrier": 24, "by_ωB97M-V_it_runs": "from intermediate 2 to held point 1", "its_parts_by_ωB97M-V_kJ_per_mol": {"energy_in_a_vacuum": 38.5, "the_continuum": 12.5, "zero_point_energy": -14.5, "thermal_enthalpy": 3.6, "minus_T_times_entropy": -12.4}, "the_same_rise_by_the_structures'_B3LYP-D4_kJ_per_mol": 26.6}, "rates": [{"celsius": 25, "barrier_by_ωB97M-V_kJ_per_mol": 27.8, "log10_of_the_rate_per_second_in_pure_water": {"ωB97M-V": 7.9, "PBE0-D3(BJ)": 7.9, "r²SCAN-D4": 8.6, "LC-ωPBE-D3(BJ)": 7.4, "ωB97M-V in C-PCM": 8.1}}, {"celsius": 80, "barrier_by_ωB97M-V_kJ_per_mol": 36.2, "log10_of_the_rate_per_second_in_pure_water": {"ωB97M-V": 7.5, "PBE0-D3(BJ)": 7.3, "r²SCAN-D4": 8.5, "LC-ωPBE-D3(BJ)": 6.9, "ωB97M-V in C-PCM": 8.5}}, {"celsius": 160, "barrier_by_ωB97M-V_kJ_per_mol": 50.5, "log10_of_the_rate_per_second_in_pure_water": {"ωB97M-V": 6.9, "PBE0-D3(BJ)": 6.7, "r²SCAN-D4": 7.7, "LC-ωPBE-D3(BJ)": 6.3, "ωB97M-V in C-PCM": 7.6}}], "net_reaction": {"about": "That bond's reaction with the neutral reagent, between separate molecules in the continuum with no explicit water, each at 1 mol/L but for water, which is pure. Against eight measured equilibria, ωB97M-V's net reactions are 28 kJ/mol (109%) too favourable for the four in which HF replaces a borate's OH, and 6 (47%) off on average for the rest.", "smiles": "O + O[B-](O)(O)O[Si](F)(F)F >> O[B-](O)(O)O + O[Si](F)(F)F", "free_energy_at_25_C_kJ_per_mol": {"ωB97M-V": 27.5, "PBE0-D3(BJ)": 25.8, "r²SCAN-D4": 26.8, "LC-ωPBE-D3(BJ)": 26.9, "CCSD(T)": 27.3, "ωB97M-V in C-PCM": 36.8}, "energy_without_thermal_terms_by_ωB97M-V_kJ_per_mol": 45.6}, "other_saddles_or_held_points": {"about": "These are the structures' own B3LYP-D4 energies, with no thermal terms, above the reactants' complex. None is on the paths above.", "list": [{"between": ["an adduct", "an adduct"], "is_a_saddle": true, "energy_kJ_per_mol": 11.4, "changing_bonds_ang": ["O–H 1.19", "O–H 1.22"]}, {"between": ["intermediate 3", "an adduct"], "is_a_saddle": true, "energy_kJ_per_mol": 11.4, "changing_bonds_ang": ["Si–O 2.68"]}, {"between": ["the products' complex", "an adduct"], "is_a_saddle": true, "energy_kJ_per_mol": 13.8, "changing_bonds_ang": ["O–Si 2.52"]}, {"between": ["the products' complex", "an adduct"], "is_a_saddle": true, "energy_kJ_per_mol": 19.5, "changing_bonds_ang": ["O–H 1.09", "O–Si 2.26", "O–H 1.36"]}]}, "starts_in_the_search": 9828, "doubts": ["Some of these results are doubtful; see the notes after them."], "series": ["SiF₃ bound to a glass's dopant through O, in which what changes is the group that leaves", "SiF₃–OB(OH)₃⁻ with each etchant"], "structures_ang": {"the separate cluster": ["O 0.941 1.648 1.010", "B -0.127 0.841 0.424", "O -1.167 1.717 -0.094", "O -0.704 -0.154 1.331", "O 0.477 0.010 -0.721", "Si 0.259 -1.504 -1.063", "F 0.892 -2.541 -0.026", "F -1.261 -1.964 -1.231", "F 0.949 -1.865 -2.458", "H 1.656 1.082 1.333", "H -0.783 2.455 -0.588", "H -1.132 0.275 2.084"], "the reactants' complex": ["O -0.996 -0.867 0.342", "B -1.065 0.304 -0.519", "O -2.107 1.171 0.029", "O -1.287 -0.019 -1.942", "O 0.259 1.042 -0.539", "Si 1.638 1.209 0.161", "F 1.948 2.729 0.542", "F 2.864 0.782 -0.769", "F 1.852 0.393 1.513", "O -1.123 2.164 2.433", "O 0.874 -1.247 -2.989", "O 1.313 -2.256 -0.480", "O -0.691 -0.580 3.019", "H -0.254 -1.449 0.073", "H -2.307 1.889 -0.587", "H -2.085 -0.556 -2.046", "H -1.499 1.917 1.556", "H -0.916 1.286 2.818", "H 1.511 -0.555 -3.224", "H 0.070 -0.758 -2.663", "H 1.292 -3.224 -0.514", "H 1.251 -1.963 -1.424", "H 0.257 -0.709 3.174", "H -0.799 -0.701 2.037"], "saddle 1": ["O -0.157 -1.874 -1.390", "B 0.397 -1.059 -0.299", "O 1.818 -1.370 -0.042", "O -0.465 -1.288 0.858", "O 0.422 0.390 -0.695", "Si -0.276 1.790 -0.571", "F -0.682 2.342 0.881", "F -1.324 2.251 -1.692", "F 0.904 2.855 -0.909", "O 2.887 0.390 1.697", "O -2.298 0.482 -0.016", "O -2.525 -0.988 -2.377", "O 0.453 0.397 2.973", "H 0.461 -1.897 -2.134", "H 1.915 -2.281 0.267", "H -1.814 -0.249 0.443", "H 3.064 1.206 1.205", "H 2.546 -0.253 1.017", "H -2.555 0.067 -0.870", "H -2.330 -0.457 -3.163", "H -0.021 1.191 2.679", "H -1.643 -1.336 -2.076", "H 1.355 0.489 2.577", "H -0.132 -0.799 1.639"], "intermediate 1": ["O 1.387 0.157 1.144", "B 0.030 0.739 0.991", "O 0.168 2.002 0.236", "O -0.595 0.938 2.319", "O -0.892 -0.125 0.250", "Si -0.977 -1.397 -0.715", "F -2.007 -2.311 0.273", "F -2.114 -1.369 -1.882", "F 0.128 -2.598 -0.662", "O 0.164 -0.670 -2.044", "O 2.603 -0.543 -1.104", "O -1.775 -1.459 3.004", "O -0.256 1.887 -2.375", "H 1.373 -0.587 1.763", "H 0.858 2.570 0.605", "H 0.014 1.377 2.929", "H 1.138 -0.649 -1.773", "H -0.062 0.286 -2.279", "H 3.099 0.210 -1.459", "H 2.249 -0.239 -0.218", "H -1.912 -1.823 2.111", "H -1.339 -0.589 2.828", "H -1.172 2.155 -2.546", "H -0.111 2.036 -1.396"], "saddle 2": ["O 0.477 -1.071 -1.132", "B 1.574 -0.060 -0.811", "O 2.681 -0.168 -1.748", "O 0.921 1.264 -0.859", "O 2.091 -0.387 0.513", "Si 1.459 -0.914 1.919", "F 0.560 0.041 2.916", "F 1.721 -2.476 2.360", "F 2.836 -0.465 2.804", "O -1.671 1.650 -0.436", "O -0.092 -1.457 1.154", "O -1.652 -0.110 -2.554", "O -2.371 -0.048 1.573", "H -0.257 -0.727 -1.702", "H 2.423 0.159 -2.620", "H 1.553 1.968 -0.658", "H -1.898 2.591 -0.471", "H -0.676 1.595 -0.529", "H 0.058 -1.334 -0.042", "H -0.908 -0.947 1.399", "H -1.870 0.568 -1.873", "H -2.390 -0.738 -2.533", "H -2.177 0.657 0.905", "H -2.393 0.410 2.426"], "intermediate 2": ["O -2.138 0.816 1.223", "B -0.896 0.097 1.257", "O 0.255 1.247 1.091", "O -0.632 -0.530 2.518", "O -0.795 -0.746 0.079", "Si 0.148 -1.996 -0.428", "F 0.793 -2.319 1.136", "F -0.503 -3.508 -0.402", "F -0.411 -1.835 -2.036", "O -0.205 2.715 -1.059", "O -1.826 0.753 -1.999", "O 1.732 -1.726 -0.932", "O 2.695 0.298 0.658", "H -2.307 1.255 2.068", "H 0.088 1.837 0.292", "H -0.006 -1.261 2.383", "H -0.727 3.507 -0.859", "H -0.833 2.091 -1.508", "H -1.531 0.349 -2.830", "H -1.503 0.133 -1.299", "H 1.808 -1.516 -1.875", "H 3.117 -0.073 1.448", "H 2.489 -0.479 0.084", "H 1.189 0.889 0.990"], "saddle 3": ["O 0.230 -0.699 1.970", "B 1.041 -0.340 0.799", "O 2.275 0.257 1.262", "O 1.220 -1.524 -0.057", "O 0.239 0.647 -0.071", "Si 0.694 1.967 -1.007", "F -0.901 2.575 -0.920", "F 0.498 1.801 -2.633", "F 2.291 1.392 -1.189", "O 1.312 3.365 -0.344", "O -1.925 -0.305 -0.601", "O -0.685 -2.333 -1.755", "O -2.352 -1.374 1.767", "H 0.311 -0.020 2.655", "H 2.754 0.628 0.505", "H 1.678 -2.227 0.424", "H 0.630 4.011 -0.107", "H 0.085 -2.090 -1.167", "H -1.615 -1.090 -1.145", "H -0.890 0.212 -0.315", "H -1.394 -1.146 1.936", "H -0.380 -2.172 -2.660", "H -2.861 -0.836 2.392", "H -2.255 -0.699 0.262"], "intermediate 3": ["O 1.642 -0.164 -0.857", "B 0.631 0.877 -0.733", "O 0.385 1.621 -1.967", "O 1.033 1.724 0.381", "O -0.754 0.262 -0.395", "Si -2.001 -0.676 -1.394", "F -1.195 -2.055 -1.042", "F -3.194 -1.547 -2.200", "F -3.086 -0.243 -0.249", "O -1.662 0.201 -2.734", "O -0.645 -0.837 2.030", "O 1.617 -2.107 1.078", "O 0.962 1.173 3.053", "H 1.517 -0.682 -1.665", "H 1.202 1.762 -2.466", "H 0.538 2.555 0.357", "H -0.739 -0.088 0.547", "H -0.900 0.829 -2.626", "H -0.198 -0.142 2.565", "H 0.097 -1.439 1.782", "H 1.665 -1.426 0.359", "H 1.491 -2.950 0.618", "H 1.039 1.403 2.092", "H 0.555 1.949 3.466"], "held point 1": ["O 0.086 -2.421 -0.353", "B -0.461 -1.172 0.241", "O 0.512 -0.812 1.338", "O -1.824 -1.357 0.735", "O -0.505 -0.047 -0.681", "Si -0.663 2.590 1.409", "F -0.727 3.915 2.294", "F -2.188 2.199 1.147", "F -0.095 3.071 0.000", "O 0.194 1.498 2.149", "O 2.108 0.646 -1.514", "O -2.642 1.142 -1.801", "O 2.510 -2.063 -1.462", "H -0.522 -2.772 -1.020", "H 0.521 -1.468 2.050", "H -1.900 -2.185 1.227", "H 0.386 0.229 -0.979", "H 0.325 0.492 1.814", "H 2.558 1.062 -0.764", "H 2.383 -0.304 -1.482", "H -1.858 0.695 -1.386", "H -2.996 1.702 -1.095", "H 1.627 -2.248 -1.033", "H 3.171 -2.393 -0.835"], "the products' complex": ["O -0.546 2.401 1.522", "B -1.358 1.585 0.691", "O -2.599 2.209 0.406", "O -0.537 1.554 -0.855", "O -1.447 0.186 0.991", "Si 2.104 -0.440 0.845", "F 2.298 -2.063 0.359", "F 3.702 -0.380 1.212", "F 1.962 1.181 1.381", "O 1.599 0.035 -0.672", "O 0.602 -1.829 -2.360", "O -1.805 -1.517 -1.112", "O 0.980 -0.872 2.014", "H 0.355 2.041 1.611", "H -3.227 1.591 0.009", "H -0.290 2.450 -1.138", "H 0.319 1.021 -0.816", "H 0.503 -1.482 -3.260", "H 0.811 -1.825 2.055", "H -0.299 -1.752 -1.952", "H -1.692 -0.902 -0.341", "H -0.655 -0.162 1.451", "H 1.380 -0.694 -1.309", "H -2.159 -2.336 -0.733"]}, "notes_on_the_results": {"doubts": ["The highest point of the climb is held point 1, and no saddle, so the barrier is only a rough one."]}, "run_times": ["search by a learned potential (OrbMol-v2) plus a model of solvation (24 atoms): 1,093 s on 32 vCPUs (Intel Xeon).", "convergence of saddles, with the descents to their ends, by B3LYP-D4 in C-PCM water, in PySCF, 8 runs (24 atoms): 392 to 937 s each on 8 vCPUs (AMD EPYC, Intel Xeon).", "relaxation of the lowest candidates by B3LYP-D4 in C-PCM water, in PySCF, 6 runs (24 atoms): 54 to 480 s each on 8 vCPUs (AMD EPYC, Intel Xeon).", "vibrations by B3LYP-D4 in C-PCM water, in PySCF, 10 runs (12 to 24 atoms): 91 to 1,015 s each on 16 vCPUs (AMD EPYC, Intel Xeon).", "def2-TZVPD single points in PySCF, in four functionals in SMD water, and in ωB97M-V also in C-PCM and a vacuum, 18 runs (3 to 24 atoms): 18 to 1,200 s each on 4 vCPUs (AMD EPYC, Intel Xeon).", "search by a learned potential (OrbMol-v2) plus a model of solvation, 2 runs (12 atoms): 87 to 287 s each on 16 vCPUs (AMD EPYC).", "relaxation of the lowest candidates by B3LYP-D4 in C-PCM water, in PySCF, 5 runs (3 to 12 atoms): 16 to 202 s each on 4 vCPUs (AMD EPYC, Intel Xeon).", "vibrations by B3LYP-D4 in C-PCM water, in PySCF, 4 runs (3 to 12 atoms): 7 to 235 s each on 4 vCPUs (AMD EPYC, Intel Xeon).", "search by a learned potential (OrbMol-v2) plus a model of solvation, 3 runs (3 to 9 atoms): 10 to 204 s each on 4 vCPUs (AMD EPYC)."]}